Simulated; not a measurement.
{"formula": "Sr3Ga3TaSi2O14", "space_group": "P321", "property": "the electronic and static permittivities, Born charges and optical vibrations at Γ", "method": {"name": "the dielectric response, starting from the crystal as relaxed in RPBE", "program": "our DFT code", "run_in": "RPBE", "as_run": ["Our DFT code calculated the response to a field and the vibrations at Γ by perturbation theory in RPBE, for the relaxed crystal."], "by_quantity": ["birefringence: RPBE, of the electrons alone, at long wavelengths; in size", "refractive index: RPBE, of the electrons alone, at long wavelengths"], "in_general": "Perturbation theory gives the electronic permittivity and, except in most magnets, the Born charges. Where it can't take the ground state's functional, another stands in. Harmonic vibrations give the ions' part. Against measurements, r²SCAN's electronic permittivity was typically 5% off (HSE06's 2%), at worst 31% high or 66% low, and the top frequency 3%. Across 120 crystals, r²SCAN's static permittivity was typically 4% off below 20, and 21% above. Our DFT code gives the electrons' response and force constants. A repeat uses VASP. Our own scripts take slopes where runs give only forces or Berry phases, impose symmetry and sum rules, find the modes, and apply Gonze and Lee's formulas."}, "notes": ["Our DFT code calculated the response to a field and the vibrations at Γ by perturbation theory in RPBE, for the relaxed crystal."], "values": {"electronic_permittivity": 3.39, "static_permittivity": 15.6, "refractive_index": 1.84, "birefringence": 0.066, "lowest_optical_vibration_at_Γ_in_cm⁻¹": 54, "highest_vibration_at_Γ_without_the_longitudinal_shift_in_cm⁻¹": 948, "highest_vibration_at_Γ_with_the_longitudinal_shift_in_cm⁻¹": 981}, "structure": {"cell": {"a": 8.514, "c": 5.175}, "sites": [["Sr", "3e", 0.4241, 0, 0], ["Ga", "3f", 0.7426, 0, 0.5], ["Ta", "1a", 0, 0, 0], ["Si", "2d", "1/3", "2/3", 0.5341], ["O", "2d", "1/3", "2/3", 0.222], ["O", "6g", 0.0987, 0.2205, 0.2284], ["O", "6g", 0.1655, 0.6874, 0.6677]], "relaxed_in": "RPBE", "starting_structure": "a measured one from the Crystallography Open Database"}, "notes_on_the_results": {"notes": ["Electronic permittivity ε∞, with the ions held: 3.30 in the plane of a and b and 3.55 along c, with a mean of 3.39. Well below the gap and above the vibrations, the mean gives a refractive index of 1.840, and the birefringence is 0.066, with the higher index for a field along c.", "Born charges in e, as means over directions, with their range over an element's sites: Sr +2.56, Ga +3.01, Ta +5.98, Si +3.07, O −2.23 to −1.81.", "Static permittivity, with the ions free and the cell held: 14.3 in the plane of a and b and 18.2 along c, with a mean of 15.6. Of the 12.2 that the ions add to the mean, 2.01 comes from the vibration at 54 cm⁻¹ (kinetic energy 71% O and 22% Sr), 1.62 from that at 163 cm⁻¹ (54% O, 22% Ga and 15% Sr) and 1.44 from that at 75 cm⁻¹ (84% Sr). The polar vibrations' mean frequency, weighted by what each adds and taken over inverse squares, is 98 cm⁻¹.", "Optical vibrations at Γ, without the longitudinal shift, run from 54 to 948 cm⁻¹, and number 66. The lowest one's kinetic energy is 71% O and 22% Sr, and the highest one's 56% O and 44% Si. With the field that a long polar wave brings, the highest frequency in any direction is 981 cm⁻¹."]}, "run_times": {"this_calculation": ["Our DFT code, RPBE DFPT Γ-point phonons, permittivity and Born charges with their ground state (23 atoms, 36 k-points, 36-point k-mesh for the density and further k-points of its own for the field's response): 38 s on 16 vCPUs (AMD EPYC)."]}}